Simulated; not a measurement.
{"formula": "Zr4N3", "space_group": "C2/m", "property": "electric field gradients and quadrupole couplings", "method": {"name": "r²SCAN", "program": "dft", "known_error": "In our tests on 74 crystals, 83 quadrupole couplings of various elements lay typically 10% from the measured ones, and within 25% four times in five, though small ones can be far off."}, "notes": ["The gradients are for atoms at rest. Vzz is the tensor's principal value of largest size. A coupling is the size of eQVzz/h, for the isotope's tabulated quadrupole moment Q (Stone, IAEA, INDC(NDS)-0833, 2021). A site's number counts its element's sites in the structure's order."], "caution": "Some of these results are doubtful; see the notes after them.", "structure": {"cell": {"a": 12.059, "b": 3.227, "c": 5.628, "beta": 117.57}, "sites": [["Zr", "4i", 0.1278, 0, 0.4529], ["Zr", "4i", 0.3722, 0, 0.0297], ["N", "2a", 0, 0, 0], ["N", "4i", 0.2598, 0, 0.258]], "relaxed_in": "r²SCAN", "starting_structure": "a calculated one from the Alexandria database"}, "values": {"sites": {"Zr1": {"Vzz_1e21_V_per_m2": -5.64, "asymmetry": 0.82, "isotope": "91Zr", "quadrupole_coupling_size_MHz": 24.0, "highest_NQR_line_MHz": 6.54}, "Zr2": {"Vzz_1e21_V_per_m2": 3.78, "asymmetry": 0.64, "isotope": "91Zr", "quadrupole_coupling_size_MHz": 16.1, "highest_NQR_line_MHz": 4.52}, "N1": {"Vzz_1e21_V_per_m2": -1.4, "asymmetry": 0.2, "Vzz_axis": "at 36° to its shortest bond (to Zr)", "isotope": "14N", "quadrupole_coupling_size_MHz": 0.692, "highest_NQR_line_MHz": 0.554}, "N2": {"Vzz_1e21_V_per_m2": -0.74, "asymmetry": 0.49, "Vzz_axis": "at 51° to its shortest bond (to Zr)", "isotope": "14N", "quadrupole_coupling_size_MHz": 0.365, "highest_NQR_line_MHz": 0.319}}}, "ground_state": {"method": "r²SCAN", "program": "dft", "energy_above_hull_meV_per_atom": 45, "magnetic_order": "none"}, "notes_on_the_results": {"notes": ["By Löwdin's projections, N1's p orbital along the axis of Vzz holds 1.42 electrons, and the two across it 1.40 each on average; N2's p orbital along the axis of Vzz holds 1.40 electrons, and the two across it 1.40 each on average. These counts move charge from anions to cations, so they compare only between sites with like neighbours, and to about 0.03 electron. In our tests an imbalance of under 0.2 electron followed the gradient poorly.", "At Zr1 and Zr2, a coarser mesh of k-points may change the gradient by up to a quarter, or by 0.04 × 10²¹ V/m² where it is small.", "Where the asymmetry is near 1, Vzz's sign and axis say little.", "The remaining notes are on the crystal's structure and ground state.", "Another structure of this formula, one from OQMD in space group C2/m too but with its atoms arranged differently, lies 43 meV per atom below the crystal."]}, "run_times": {"this_property": ["r²SCAN single point with electric field gradients, 2 runs (7 atoms): 10 s (1,920 k-points) and 20 s (4,096 k-points) on 16 vCPUs (AMD EPYC).", "r²SCAN single point (7 atoms, 1,024 k-points): 10 s on 16 vCPUs (AMD EPYC).", "Together these used 11 vCPU-minutes."]}}